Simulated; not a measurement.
{"formula": "Li2RaSiS4", "space_group": "I-42m", "property": "refractive index and optical absorption", "method": {"name": "r²SCAN by independent particles, moved to HSE06's gap, without excitons, local fields, phonons or spin–orbit coupling", "program": "dft", "known_error": "In our tests on 54 crystals with direct gaps over 1.2 eV, it missed the refractive index measured below the gap by 3% on average, while Abbe numbers were about a quarter too high, and absorption near the edge was often only half the measured."}, "notes": ["The onsets share the error of HSE06's gap. In our tests on 150 semiconductors to which it gave 1 to 4 eV, HSE06 missed the measured gap by 0.3 eV on average, and was up to about 1 eV too narrow in ionic ones.", "Coordinates of k are in the reciprocal axes of the conventional cell.", "The remaining notes are on the crystal's structure and ground state.", "Nearly all the compounds of Ra from which the hull is built are copies of like elements' compounds, so a missing competing phase is likelier than usual.", "The gap in r²SCAN is typically 20 to 30% too narrow, by our tests."], "values": {"refractive_index_at_long_wavelengths": 2.07, "electronic_permittivity": 4.3, "refractive_index_at_589_nm": 2.14, "birefringence_at_long_wavelengths": 0.0, "birefringence_at_589_nm": 0.001, "abbe_number": 25, "onset_of_direct_absorption_at_1_per_μm_eV": 4.93, "onset_above_band_gap_eV": 1.1, "onset_of_direct_absorption_at_10_per_μm_eV": 5.07, "direct_absorption_at_589_nm_per_μm": 0, "efficiency_of_an_ideal_solar_cell_0.5_μm_thick_by_direct_absorption_percent": 0.0}, "structure": {"cell": {"a": 6.659, "c": 8.287}, "sites": [["Li", "4d", 0, 0.5, 0.25], ["Ra", "2a", 0, 0, 0], ["Si", "2b", 0, 0, 0.5], ["S", "8i", 0.184, 0.184, 0.3493]], "relaxed_in": "r²SCAN", "starting_structure": "a guess, made by putting other elements into another crystal's structure, with its cell estimated from like compounds, by learned potentials and a fit to DFT's volumes"}, "ground_state": {"method": "r²SCAN", "program": "dft", "energy_above_hull_meV_per_atom": 8, "magnetic_order": "none"}, "notes_on_the_results": {"notes": ["Every transition is moved up by 0.58 eV, which makes the least direct gap 3.83 eV, as in HSE06. That is also its band gap.", "The transition across r²SCAN's least direct gap, at the zone-boundary point k = (0, 0, 1), is forbidden or nearly so: its Kane energy 2|p|²/m is under 0.01 eV. The first transition at that point whose mean Kane energy is 1 eV or more lies 1.58 eV higher.", "Direct absorption that is under 1 per μm, but can still matter in a thick piece, begins at the least direct gap of 3.83 eV.", "Some polarisation reaches 1 per μm at 4.88 eV, and at 4.97 eV all of them do, a spread of 0.09 eV. By axis, it is first reached at 4.88 eV across c and 4.97 eV along c.", "Up to 11 eV, the mean ε₂, smoothed by 0.1 eV, has peaks of 7.7 at 6.7 eV and 8.4 at 8.1 eV."]}, "run_times": {"this_property": ["HSE06 single point with band energies (8 atoms, 3×3×3 k-mesh, bands at 5 k-points): 7 s on 16 vCPUs (Intel Xeon).", "r²SCAN single point with independent-particle optics, 2 runs (8 atoms, 5×5×5 k-mesh): 13 s (1 k-point for the optics, 21 empty bands) and 81 s (40 empty bands, k·p interpolation between the k-points) on 4 vCPUs (Intel Xeon).", "Together these used 8.1 vCPU-minutes."]}}